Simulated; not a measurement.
{"formula": "BaAc2NpN5", "space_group": "Immm", "property": "electric field gradients and quadrupole couplings", "method": {"name": "r²SCAN", "program": "dft", "known_error": "In our tests on 74 crystals, 83 quadrupole couplings of various elements lay typically 10% from the measured ones, and within 25% four times in five, though small ones can be far off."}, "notes": ["The gradients are for atoms at rest. Vzz is the tensor's principal value of largest size. A coupling is the size of eQVzz/h, for the isotope's tabulated quadrupole moment Q (Stone, IAEA, INDC(NDS)-0833, 2021). A site's number counts its element's sites in the structure's order.", "Spin–orbit coupling is left out, which can move the gradients at and beside Np. In our tests it moved some heavy elements' by next to nothing, and Bi's in Bi₂Se₃ by over half.", "We haven't compared a gradient at Ac with measurement, so the known error doesn't cover it.", "The remaining notes are on the crystal's structure and ground state.", "With spin–orbit coupling a gap in r²SCAN is usually too narrow, so it needn't be nearer the real one than the gap without."], "caution": "Some of these results are doubtful; see the notes after them.", "structure": {"cell": {"a": 4.232, "b": 6.399, "c": 12.32}, "sites": [["Ba", "2a", 0, 0, 0], ["Ac", "4j", 0.5, 0, 0.2809], ["Np", "2c", 0.5, 0.5, 0], ["N", "2d", 0.5, 0, 0.5], ["N", "8l", 0, 0.2236, 0.3722]], "relaxed_in": "r²SCAN", "starting_structure": "a calculated one from the Alexandria database"}, "values": {"sites": {"Ba": {"Vzz_1e21_V_per_m2": 15.7, "asymmetry": 0.17, "isotope": "137Ba", "quadrupole_coupling_size_MHz": 89.4, "highest_NQR_line_MHz": 44.9}, "Ac": {"Vzz_1e21_V_per_m2": -22.9, "asymmetry": 0.97}, "Np": {"Vzz_1e21_V_per_m2": null}, "N1": {"Vzz_1e21_V_per_m2": 0.81, "asymmetry": 0.79, "Vzz_axis": "along b", "isotope": "14N", "quadrupole_coupling_size_MHz": 0.399, "highest_NQR_line_MHz": 0.378}, "N2": {"Vzz_1e21_V_per_m2": 0.8, "asymmetry": 0.81, "Vzz_axis": "along a", "isotope": "14N", "quadrupole_coupling_size_MHz": 0.394, "highest_NQR_line_MHz": 0.376}}}, "ground_state": {"method": "r²SCAN", "program": "dft", "energy_above_hull_meV_per_atom": 69, "magnetic_order": "none"}, "notes_on_the_results": {"notes": ["In 10²¹ V/m², Vzz comes out as −11.0 (asymmetry 0.67) at Np. That isn't given as a value, since the f shell may be partly filled, and this calculation can't be relied on for which of its orbitals are filled.", "By Löwdin's projections, N1's p orbital along the axis of Vzz holds 1.32 electrons, and the two across it 1.28 each on average; N2's p orbital along the axis of Vzz holds 1.33 electrons, and the two across it 1.32 each on average. These counts move charge from anions to cations, so they compare only between sites with like neighbours, and to about 0.03 electron. In our tests an imbalance of under 0.2 electron followed the gradient poorly.", "Where the asymmetry is near 1, Vzz's sign and axis say little.", "The remaining notes are on the crystal's structure and ground state.", "In r²SCAN, a gap as narrow as this crystal's is often half the real one, or less.", "Spin–orbit coupling takes the ground state's density of states at the Fermi level from 0.00 to 0.80 per eV per atom."]}, "run_times": {"this_property": ["r²SCAN single point with electric field gradients (9 atoms, 243 k-points): 41 s on 4 vCPUs (Intel Xeon).", "r²SCAN single point (9 atoms, 243 k-points): 44 s on 4 vCPUs (Intel Xeon).", "Together these used 5.7 vCPU-minutes."]}}